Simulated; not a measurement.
{"formula": "PrOBr", "space_group": "P4/nmm", "property": "doping limits", "method": {"name": "r²SCAN+rVV10 supercells of the charged native defects, at one k-point, corrected for their size, and set against HSE06's band edges", "program": "VASP 6.6.1, with our DFT code for the band edges and the permittivity, and pydefect 0.10.1 for the correction", "known_error": "Where two crystals' limits differed by 0.75 eV or more, the one with the lower value had reached the higher measured carrier density in 26 of 26 p-type pairs, mostly against three oxides, and 36 of 47 n-type ones, and in wide gaps the limits can be too hopeful by 0.7 eV or more."}, "notes": ["The limits are from vacancies of Pr, O and Br; interstitial Pr, O and Br; the antisites O on Pr, Br on O, Br on Pr, Pr on O, Pr on Br and O on Br. Net charges are in brackets, with any spin. With its electrons paired, each is taken at its usual charges, or, if it has none, at growing charges of both signs, up to one that is too great for it, and beyond 4 only as far as its ions' full charges lead. Unpaired electrons are tried where one of those states has a level for them. A listed state needn't be the defect's stable one anywhere in the gap, and at a high charge may include carriers that the host traps beside it. The supercell has 48 atoms, and its images lie 11.0 Å apart. There, at one mean-value k-point, away from Γ, VASP relaxed 84 defect structures with PBEsol, and then, with r²SCAN+rVV10, each defect's best at each charge that it held. A relaxation stops, often at its first step in the second functional, once it is predicted to gain under 4 meV more in the first or 8 meV in the second, and that gain is counted. One that runs out of steps may have up to 50 meV left. The size correction (after Kumagai and Oba) uses a static permittivity of 10.6 to 13.8 by axis.", "A limit is the Fermi level at which the first of these native defects costs nothing, and says nothing of whether a dopant dissolves or is shallow. The growth may be as rich in Br as the element is at 0 K, and isn't limited by the hot gas.", "The remaining notes are on the crystal's structure and ground state.", "Pr is calculated as trivalent, with its 4f electrons held in the core, so their moment and levels are left out. Its PAW file is pslibrary's, regenerated with an added f projector that was set by agreement with VASP.", "Pr's filled 4f level can really lie above the anions' bands, and narrow the gap greatly.", "The gap in r²SCAN+rVV10 is usually too narrow, unless a real 4f level lies inside it."], "caution": "Some of these results are doubtful; see the notes after them.", "structure": {"origin_choice": 2, "cell": {"a": 4.107, "c": 7.364}, "sites": [["Pr", "2c", 0.25, 0.25, 0.1613], ["O", "2a", 0.75, 0.25, 0], ["Br", "2c", 0.25, 0.25, 0.636]], "relaxed_in": "r²SCAN+rVV10", "starting_structure": "a measured one from the Crystallography Open Database"}, "values": {"host_band_gap_eV": 5.53, "p_type_limit_above_valence_band_eV": 0.45, "n_type_limit_below_conduction_band_eV": -0.31, "growth_for_these_limits": "the best for each doping"}, "ground_state": {"method": "r²SCAN+rVV10", "program": "our DFT code", "energy_above_hull_meV_per_atom": 0, "magnetic_order_without_4f_moments": "none"}, "notes_on_the_results": {"notes": ["Aligned by the mean electrostatic potential, HSE06's valence-band top lies 0.55 eV below r²SCAN+rVV10's, and its conduction-band bottom 0.22 eV above r²SCAN+rVV10's, whose gap is 4.76 eV with the supercell's settings. The 4f electrons of Pr are held in the core, so any band edge, level or trapping that they would bring is left out. The chemical potentials are bounded by the crystal's competing phases, calculated in our DFT code with r²SCAN+rVV10 at 0 K, and by O₂ at 1000 K and 1 bar, with free energies from CODATA and the NIST-JANAF tables. Any lower form of its own formula is ignored.", "p-type limit: 0.45 eV, counted from the valence-band top into the gap. With the Fermi level there, the O vacancy (2+) costs nothing. This is in the growth that favours p-type doping most, with chemical potentials, counted from the elements at 0 K, of −8.31 eV for Pr, −1.10 eV for O and −0.15 eV for Br, in equilibrium with O₂ gas at 1000 K and 1 bar and solid PrBr₃ from the Materials Project.", "In that growth, with the Fermi level at the valence-band top, the formation energies, in the order in which the donors would pin it, are −0.90 eV for the O vacancy (2+), −0.09 eV for the Br vacancy (+), 1.61 eV for Pr on Br (4+), 2.50 eV for Pr on Br (5+, spin 1/2), 1.10 eV for Br on Pr (2+), 4.23 eV for Pr on O (5+), 1.19 eV for Br on O (+), 4.16 eV for interstitial Pr (3+), 4.22 eV for Pr on Br (3+, spin 1/2), 6.12 eV for Pr on O (4+, spin 1/2), 1.68 eV for the O vacancy (+, spin 1/2), 1.92 eV for Br on Pr (+, spin 1/2), 2.05 eV for interstitial Br (+), 9.39 eV for Pr on O (3+), 6.86 eV for interstitial Pr (2+, spin 1/2), 6.98 eV for Pr on Br (2+, spin 1), 5.07 eV for O on Pr (+, spin 1), 12.75 eV for Pr on O (2+, spin 1/2), 10.91 eV for Pr on Br (+, spin 1/2) and 16.28 eV for Pr on O (+, spin 1). Where a defect costs more at a greater charge, by these energies it never takes that charge with the Fermi level in the gap. For a lower form of Pr on O (4+, spin 1/2) there is only a rough estimate from PBEsol, by which it would pin the Fermi level later. Around the O vacancy (2+), its 4 nearest Pr (at first 2.37 Å away) move about 0.25 Å outwards.", "n-type limit: −0.31 eV, counted from the conduction-band bottom into the gap, and so inside the band. Only with the Fermi level there would the Pr vacancy (3−) cost nothing. In a gap this wide, the error in that edge leaves it open whether n-type doping is hindered. This is in the growth that favours n-type doping most, with chemical potentials, counted from the elements at 0 K, of 0.00 eV for Pr, −6.57 eV for O and −2.98 eV for Br, in equilibrium with elemental Pr and solid Pr₂Br₃ (structure by analogy).", "In that growth, with the Fermi level at the conduction-band bottom, the formation energies, in the order in which the acceptors would pin it, are 0.94 eV for the Pr vacancy (3−), 0.51 eV for the Br vacancy (−), 3.66 eV for Br on Pr (4−), 4.05 eV for Pr on Br (4−), 3.13 eV for Pr on Br (3−, spin 3/2), 5.28 eV for O on Pr (5−), 5.38 eV for Pr on O (4−, spin 3/2), 2.79 eV for interstitial O (2−), 2.90 eV for Pr on Br (2−, spin 1), 6.68 eV for O on Pr (4−, spin 1/2), 5.52 eV for Pr on O (3−, spin 1), 5.61 eV for Br on Pr (3−, spin 1/2), 2.06 eV for O on Br (−), 4.96 eV for the Pr vacancy (2−, spin 1/2), 5.56 eV for Pr on O (2−, spin 1/2), 8.54 eV for O on Pr (3−), 3.20 eV for Pr on Br (−, spin 3/2), 3.35 eV for interstitial Br (−), 7.90 eV for Br on Pr (2−), 5.01 eV for interstitial O (−, spin 1/2), 6.05 eV for Pr on O (−, spin 1), 12.53 eV for O on Pr (2−, spin 1/2), 11.30 eV for Br on Pr (−, spin 1/2) and 15.30 eV for O on Pr (−). Where a defect costs more at a greater charge, by these energies it never takes that charge with the Fermi level in the gap. For a lower form of O on Pr (5−) there is only a rough estimate from PBEsol, by which it would pin the Fermi level later. Around the Pr vacancy (3−), its 4 nearest O (at first 2.37 Å away) move about 0.25 Å outwards.", "HSE06 often falls short in a gap this wide. DD-RSH-CAM, a hybrid whose exact exchange follows the crystal's screening in r²SCAN, puts the band edges 6.4 eV apart, by our DFT code and without spin–orbit coupling. In oxides that is often 0.5 eV or more too wide. With its edges in place of HSE06's, the same defects would give a p-type limit of 1.05 eV and an n-type limit of −0.02 eV. In our tests on four oxides and nitrides, published n-type limits lay within about 0.2 eV of DD-RSH-CAM's, and three p-type ones between the two hybrids'.", "O on Pr (3+), O on Pr (2+), Br on O (2+), Br on Pr (4+) and Br on Pr (3+) are left out, since each doesn't hold that charge here, and takes electrons from the valence band or from distant atoms. Whether a defect holds a charge was tested only in PBEsol or r²SCAN, so a state that is left out might be held with the Fermi level between r²SCAN's band edge and HSE06's. The p-type limit lies beyond r²SCAN's own band edge, so such a state could pin the Fermi level sooner. A hole or an electron in a wide orbital that is made of a band's own states is taken to move with that band's edge from r²SCAN to HSE06. The formation energies above include that change, which is 0.55 eV for Pr on Br (5+, spin 1/2)."]}, "run_times": {"this_property": ["Our DFT code, r²SCAN single point, 2 runs (6 atoms): 6 s (64 k-points) and 9 s (294 k-points) on 4 vCPUs (AMD EPYC).", "Our DFT code, r²SCAN single point with band energies, 3 runs (6 atoms): from 5 s (144 k-points, bands at 4 k-points) to 8 s (64 k-points, bands at 66 k-points) on 4 vCPUs (AMD EPYC), summing to 20 s.", "Our DFT code, HSE06 single point with band energies (6 atoms, 75 k-points, bands at 3 k-points): 34 s on 16 vCPUs (AMD EPYC).", "Our DFT code, r²SCAN DFPT Γ-point phonons, permittivity and Born charges with their ground state (6 atoms, 64 k-points, 64-point k-mesh for the field's response in a reduced basis, 288-point k-mesh for the sum of the electric susceptibility): 91 s on 4 vCPUs (AMD EPYC).", "pydefect, finite-size charge corrections, 137 runs: 1 to 4 s each on 4 vCPUs (AMD EPYC), summing to 5.4 min.", "Our DFT code, r²SCAN DFPT permittivity and Born charges with their ground state (6 atoms, 64 k-points, 64-point k-mesh for the field's response in a reduced basis, 288-point k-mesh for the sum of the electric susceptibility): 59 s on 4 vCPUs (AMD EPYC).", "Our DFT code, RPA@r²SCAN dielectric matrix at one q-point with its ground state (6 atoms, 4 k-points, 1,115 empty bands, 150 eV screening cutoff): 13 s on 16 vCPUs (AMD EPYC).", "Our DFT code, DD-RSH-CAM single point (6 atoms, 75 k-points): 15 s on 16 vCPUs (AMD EPYC).", "Our DFT code, DD-RSH-CAM's screened stand-in single point with band energies (6 atoms, 75 k-points, bands at 3 k-points): 38 s on 16 vCPUs (AMD EPYC).", "Its runs, timed or not, include those on the perfect crystal, and any on an element, but not those behind its hull of competing phases."]}}